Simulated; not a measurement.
{"formula": "Ca2SiO4", "space_group": "I4/mmm", "property": "point defect", "of": {"defect": "Li on Ca's site"}, "method": {"name": "DD-RSH-CAM supercell at one k-point, with the atoms held where r²SCAN left them after a search in PBEsol, and corrected for its size", "program": "VASP 6.6.1, with our DFT code for the band gap and the permittivities, and pydefect 0.10.1 for the correction", "known_error": "Four deep acceptors' levels were 0.4 to 1.2 eV deeper than measured."}, "notes": ["Charges from +1 to −1 were calculated, in a supercell of 63 atoms whose images lie 9.5 Å apart. There, at one mean-value k-point, away from Γ, VASP relaxed ten defect structures with PBEsol, and then, with r²SCAN, the best at each charge that the defect held. A relaxation stops, often at its first step in the second functional, once it is predicted to gain under 4 meV more in the first or 8 meV in the second, and that gain is counted. One that runs out of steps may have up to 50 meV left. The size correction (after Kumagai and Oba) uses a static permittivity of 11.7 to 16.3 by axis.", "This Li has no valence electron left to give once the defect's charge is −1, so at +1 the further holes are on the host's atoms. Only the nearest neighbours are listed, so longer bonds may be left out.", "The remaining notes are on the crystal's structure and ground state.", "The gap in r²SCAN is typically 20 to 30% too narrow, by our tests."], "caution": "Some of these results are doubtful; see the notes after them.", "values": {"host_band_gap_eV": 7.92, "stable_charges": [1, 0, -1], "further_charges_may_be_stable": true, "transition_levels": [{"charges": "+1/0", "above_valence_band_eV": 1.43, "below_conduction_band_eV": 6.5}, {"charges": "0/-1", "above_valence_band_eV": 1.47, "below_conduction_band_eV": 6.46}]}, "structure": {"cell": {"a": 3.567, "c": 11.637}, "sites": [["Ca", "4e", 0, 0, 0.3538], ["Si", "2a", 0, 0, 0], ["O", "4c", 0, 0.5, 0], ["O", "4e", 0, 0, 0.1553]], "relaxed_in": "r²SCAN", "starting_structure": "a calculated one from the Materials Project"}, "ground_state": {"method": "r²SCAN", "program": "our DFT code", "energy_above_hull_meV_per_atom": 153, "magnetic_order": "none"}, "notes_on_the_results": {"notes": ["VASP then ran DD-RSH-CAM on three of the defect's structures and on the perfect cell, with the atoms held. Those are the states that were stable in r²SCAN or might become so, and the hybrid hasn't tested any other charge. The valence-band top is the perfect cell's highest level, moved by r²SCAN's step from its k-point to the true top, and the gap of 7.9 eV is DD-RSH-CAM's by our DFT code. DD-RSH-CAM's share of exact exchange falls from 100% at short range to 29% at long range, which is the inverse of the crystal's electronic permittivity, and is half way between at 0.3 Å.", "As the Fermi level rises through the gap, the defect's charge goes from +1 to 0, then −1. (+1/0) lies 1.43 eV above the valence-band top and 6.50 eV below the conduction-band bottom. (0/−1) lies 1.47 eV above the valence-band top and 6.46 eV below the conduction-band bottom.", "Counting from the valence-band top, the study from r²SCAN's energies, in HSE06's gap of 6.1 eV, has (0/−1) at 0.93 eV. That puts (0/−1) 5.20 eV below HSE06's conduction-band bottom. That study's energy at a charge of 0 isn't plain r²SCAN's, whose self-interaction tends to spread a carrier. The trapped hole's energy is taken from its orbital, as calculated in the same structure without that carrier.", "At a charge of −1, it has 6 O at 2.16 to 2.61 Å, where Ca had 9 O at 2.31 to 2.52 Å (of which 3 O are now 2.82 to 2.87 Å away), and lies 0.4 Å off the site. At a charge of 0, with one unpaired electron and 85% of the atoms' spin on two O, it has 6 O at 2.19 to 2.67 Å, where Ca had 9 O at 2.31 to 2.52 Å (of which 3 O are now 2.80 to 3.01 Å away), and lies 0.4 Å off the site. At a charge of +1, it has 8 O at 2.09 to 2.68 Å, where Ca had 9 O at 2.31 to 2.52 Å (of which 1 O is now 3.11 Å away), and lies 0.5 Å off the site, and one O atom has moved 0.7 Å off its site, and two O have formed a bond of 1.57 Å.", "At a charge of +1, DD-RSH-CAM leaves a force of 1.9 eV/Å, net of any in the perfect cell, on an atom, so that state might gain up to some tenths of an eV by relaxing. With self-interaction taken out, the study in r²SCAN traps a hole 0.93 eV from the valence-band top, at a charge of 0. Methods can differ by half an eV or more on such a carrier, even on one structure.", "No starting structure put a second hole into the first one's distortion, so a state with two may lie lower than any here, which would deepen its level or add one.", "The charge 0 is stable by only 0.02 eV, which is within this method's error, so it may not be stable at all. In the study in r²SCAN, the last hole at a charge of +1 is bound hardly more deeply, if at all, than one that traps itself in the perfect crystal, which gains 0.42 eV with its self-interaction avoided. So it may belong or pass to the host, and that charge may not be stable. In our tests on nine oxides of Zn, Cd or main-group metals, DD-RSH-CAM's gap was always wider than the measured one, by 0.7 eV on average. So this gap may be too wide, and levels may lie nearer one edge or both than is given.", "The remaining notes are on the crystal's structure and ground state.", "The crystal lies 153 meV per atom above another structure of this formula, a measured one (COD 9014595) in space group Pnma."]}, "run_times": {"this_property": ["Our DFT code, r²SCAN DFPT permittivity and Born charges with their ground state (7 atoms, 147 k-points, further k-points of its own for the field's response): 8 s on 4 vCPUs (AMD EPYC).", "Our DFT code, RPA@r²SCAN dielectric matrix at one q-point with its ground state (7 atoms, 9 k-points, 664 empty bands, 150 eV screening cutoff): 6 s on 4 vCPUs (AMD EPYC).", "Our DFT code, DD-RSH-CAM single point (7 atoms, 64 k-points): 82 s on 16 vCPUs (AMD EPYC).", "Our DFT code, DD-RSH-CAM's screened stand-in single point with band energies (7 atoms, 64 k-points, bands at 2 k-points): 1.8 min on 16 vCPUs (AMD EPYC).", "Our DFT code, r²SCAN single point (7 atoms, 147 k-points): 5 s on 4 vCPUs (AMD EPYC).", "Our DFT code, HSE06 single point with band energies (7 atoms, 64 k-points, bands at 2 k-points): 86 s on 16 vCPUs (AMD EPYC).", "Our DFT code, r²SCAN single point with band energies (7 atoms, 243 k-points, bands at 4 k-points): 5 s on 4 vCPUs (AMD EPYC).", "Our DFT code, r²SCAN DFPT Γ-point phonons, permittivity and Born charges with their ground state (7 atoms, 147 k-points, further k-points of its own for the field's response): 17 s on 4 vCPUs (AMD EPYC).", "pydefect, finite-size charge corrections, 27 runs: 2 to 3 s each on 4 vCPUs, summing to 58 s.", "Its runs, timed or not, include those on the perfect crystal, and the semilocal search for the defect's structures."]}}